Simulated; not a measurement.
{"formula": "C13H9BrOS", "space_group": "P2_1", "property": "relaxed structure and formation energy", "method": {"name": "r²SCAN+rVV10", "program": "dft", "known_error": "On molecular and organic crystals with hydrogen in our tests, none with a Hubbard U, it put 14 formation energies 0.1 eV per atom below their measured enthalpies, and made volumes 5% too small, on average. Its competing phases and elements may have used any of our builds. Put on one zero, their energies agreed within 0.13 meV per atom in nine of ten, but about one magnetic run in fifty ended in another state."}, "notes": ["The hull is built from a list of measured and predicted phases of these elements, in the same method. Most of those were relaxed by a learned potential and then loosely by DFT, which in a few left the potential's cell as it was.", "The formation energy leaves out zero-point energy, which matters with so much hydrogen.", "The cohesive energy is relative to free atoms, and not to free molecules.", "An organic compound can lie far above the hull and still keep, since its bonds change only over high barriers.", "The groups are judged by their atoms' distances, and leave out bonds to metals.", "A label such as C1 counts that element's sites, in the structure's order.", "The formation energy is relative to graphite, H₂ molecules, O₂ molecules, orthorhombic S₈ and solid Br₂.", "Our list of phases has no other structure of this formula, so none was compared.", "In a crystal of molecules, the gap in r²SCAN+rVV10 was typically 35 to 45% narrower than by G₀W₀ in our tests."], "structure": {"cell": {"a": 5.863, "b": 4.908, "c": 19.286, "beta": 94.36}, "sites": [["C", "2a", -0.0044, -0.0306, 0.0844], ["C", "2a", 0.0098, 0.0417, 0.378], ["C", "2a", 0.0519, 0.2768, 0.1832], ["C", "2a", 0.1268, 0.1602, 0.1224], ["C", "2a", 0.1604, 0.6946, 0.7949], ["C", "2a", 0.1418, 0.6295, 0.2745], ["C", "2a", 0.2124, 0.3923, 0.8918], ["C", "2a", 0.2001, 0.467, 0.2224], ["C", "2a", 0.2332, 1, 0.3626], ["C", "2a", 0.2919, 0.5013, 0.8317], ["C", "2a", 0.2806, 0.3569, 0.4418], ["C", "2a", 0.3133, 0.7994, 0.313], ["C", "2a", 0.3864, 0.1832, 0.3996], ["H", "2a", -0.0336, 0.6396, 0.2885], ["H", "2a", 0.0553, 0.8812, 0.0376], ["H", "2a", 0.1437, 0.4362, 0.642], ["H", "2a", 0.2219, 0.7775, 0.7476], ["H", "2a", 0.2904, 0.2213, 0.1048], ["H", "2a", 0.3547, 0.5183, 0.4742], ["H", "2a", 0.3765, 0.4761, 0.2085], ["H", "2a", 0.4515, 0.4328, 0.8131], ["H", "2a", 0.4331, 0.6889, 0.6077], ["O", "2a", 0.48, 0.2805, 0.6949], ["S", "2a", -0.0094, 0.3008, 0.4361], ["Br", "2a", 0.3903, 0.1263, 0.9428]], "relaxed_in": "r²SCAN+rVV10", "before_relaxation": {"source": "a measured one from the Crystallography Open Database", "space_group": "P2_1", "cell": {"a": 5.978, "b": 4.945, "c": 20.168, "beta": 95.8}, "sites": [["C", "2a", 0.004, 0, 0.0858], ["C", "2a", 0.035, 0.015, 0.3751], ["C", "2a", 0.067, 0.289, 0.1821], ["C", "2a", 0.1349, 0.187, 0.123], ["C", "2a", 0.138, 0.703, 0.7977], ["C", "2a", 0.165, 0.625, 0.271], ["C", "2a", 0.2, 0.42, 0.8926], ["C", "2a", 0.212, 0.482, 0.2209], ["C", "2a", 0.249, 0.989, 0.36], ["C", "2a", 0.269, 0.515, 0.8343], ["C", "2a", 0.287, 0.329, 0.4421], ["C", "2a", 0.33, 0.804, 0.3091], ["C", "2a", 0.392, 0.172, 0.398], ["H", "2a", 0.0161, 0.6108, 0.2842], ["H", "2a", 0.0514, 0.9228, 0.0464], ["H", "2a", 0.0898, 0.4112, 0.645], ["H", "2a", 0.1884, 0.779, 0.7581], ["H", "2a", 0.2724, 0.2509, 0.1077], ["H", "2a", 0.36, 0.4611, 0.4716], ["H", "2a", 0.3599, 0.5085, 0.2067], ["H", "2a", 0.4059, 0.4506, 0.8191], ["H", "2a", 0.4487, 0.6735, 0.6065], ["O", "2a", 0.4713, 0.297, 0.6998], ["S", "2a", 0.0099, 0.2538, 0.4344], ["Br", "2a", 0.3777, 0.1617, 0.9431]]}}, "values": {"formation_energy_eV_per_atom": -0.013, "energy_above_hull_meV_per_atom": 230, "cohesive_energy_eV_per_atom": 5.16, "band_gap_eV": 2.28, "gap_is_direct": false, "least_direct_gap_eV": 2.58, "density_g_per_cm3": 1.76, "volume_Å3_per_atom": 11.07, "magnetic_order": "none", "covalent_groups_of_non_metals_per_formula_unit": {"C13H9BrOS": 1}, "dimensions_of_bonding": 0, "is_polar": true, "nearest_neighbours_Å": {"C–H": 1.08, "C–O": 1.24, "C–C": 1.35, "C–S": 1.7, "C–Br": 1.9}, "neighbours": {"C1, C4, C5, C6, C8, C10 and C13": "1 H at 1.08 to 1.09 Å and 2 C at 1.35 to 1.46 Å (C–C–C 113 to 126°)", "C2 and C11": "1 H at 1.08 Å, 1 C at 1.36 to 1.38 Å and 1 S at 1.70 to 1.72 Å (C–C–S 111°)", "C3 and C9": "3 C at 1.38 to 1.47 Å", "C7": "2 C at 1.39 Å (122° apart) and 1 Br at 1.90 Å", "C12": "1 O at 1.24 Å and 2 C at 1.46 and 1.47 Å", "H1, H2, H3, H4, H5, H6, H7, H8 and H9": "1 C at 1.08 to 1.09 Å", "O": "1 C at 1.24 Å", "S": "2 C at 1.70 and 1.72 Å (93° apart)", "Br": "1 C at 1.90 Å"}, "lowest_mixture_of_other_formulas": [{"formula": "C", "share_of_atoms": 0.46}, {"formula": "CH4", "space_group": "I-43m", "share_of_atoms": 0.3, "formation_energy_eV_per_atom": -0.258, "structure_is_from": "the Materials Project"}, {"formula": "(H3O)Br", "space_group": "R3m", "share_of_atoms": 0.2, "formation_energy_eV_per_atom": -0.827, "structure_is_from": "the Materials Project"}, {"formula": "S", "share_of_atoms": 0.04}], "energy_above_that_mixture_meV_per_atom": 230}, "measured": ["Measured at 296 K: a = 5.978 Å, b = 4.945 Å, c = 20.168 Å and β = 95.80° (He et al., Acta Crystallographica C, 1995; COD 2003511). The relaxed volume is 6.7% smaller. In the measured cell, the relaxed fractional coordinates put every atom but H within 0.28 Å of its measured place, and every H within 0.37 Å. A measured place of H is often rough, above all where it was found with X-rays, which hardly see H and put it too near the atom that it is bonded to."], "notes_on_the_results": {"notes": ["DFT reaches this structure both by itself and after a learned potential has taken the relaxation's first steps. No distortion of lower symmetry was looked for, except any that an order of spins or orbitals brings, so the crystal may be unstable against one.", "Its volume ends 7% smaller than in the measured structure from which it began. The calculation leaves out thermal and zero-point expansion.", "The strongest bonds, judged by their lengths, form separate C₁₃H₉OSBr groups, and the shortest contact between those is H–H at 2.24 Å. Between atoms other than H it is C–O at 3.13 Å.", "No moments survive from a start with parallel spins.", "The band gap is indirect, from a point near k = (0.49, 0.48, −0.38) to Γ. The least direct gap lies at a point near k = (0.5, 0.43, −0.5). Here k is in the reciprocal axes of the conventional cell."]}, "run_times": {"relaxation_and_ground_state": ["The learned potential PET-MAD, first guess at the structure, which DFT may not use (50 atoms): 30 s on 4 vCPUs (AMD EPYC).", "r²SCAN+rVV10 single point, 2 runs (50 atoms, 16 k-points, spin-polarised): 14 s each on 16 vCPUs (AMD EPYC).", "r²SCAN+rVV10 relaxation, 5 runs (50 atoms): from 10 s (18 k-points, 2 steps) to 38 s (12 k-points, 7 steps) on 16 vCPUs (AMD EPYC), summing to 2.2 min.", "r²SCAN+rVV10 single point with band energies, 5 runs (50 atoms, 18 k-points): from 15 s (bands at 30 k-points) to 26 s (bands at 44 k-points) on 16 vCPUs (AMD EPYC), summing to 99 s.", "Together these used 71 vCPU-minutes."]}}